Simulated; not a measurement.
{"fragment": "MoCl5", "formula": "MoCl5", "face": "tetragonal MoSi₂(112)", "about": "Part of a network of reactions for the thermal atomic layer deposition of MoSi2 on itself. The slab was cut from the crystal at rev-vdW-DF2's lattice (a = 3.215, c = 7.867 Å), and is 8.3 Å thick, with its lowest 57% of atoms held and Si outermost. In rev-vdW-DF2 it had the lowest surface energy of 19 endings of 9 low-index faces that aren't polar, each in its smallest cell, at chemical potentials midway between those of the film's equilibria with its two neighbouring solids. In rev-vdW-DF2's tests of this slab with Cl, CO and an adatom, a finer k-mesh than the energies' moved an energy of adsorption by up to 0.02 eV (1.8%), a wider cell (where the site was the same) by 0.03 eV (2.3%), and more held layers by 0.09 eV (7.4%), where the percentages are of those energies' mean size. Its outer atoms shift off their symmetric places, in patterns that lie within 0.02 eV a cell of one another. The film is taken to be this form of the crystal, though it may grow in another, or be amorphous.", "method": "Plane-wave PAW DFT. rev-vdW-DF2 made the structures and vibrations, from starts that learned potentials proposed, and r²SCAN+rVV10, optB88-vdW and RPBE are single points on those structures. optB88-vdW is close kin to rev-vdW-DF2, so their agreement shows little, and RPBE has no dispersion, so it binds large fragments too weakly. A star marks what is adsorbed. Each fragment is alone in its cell on a clean face, where a film that grows is crowded and rough. Energies are electronic, with no zero-point energy unless they say so. The slab is Mo24Si60, with its lowest 48 atoms held, in a cell of 1.24 nm² by 25 Å, with a dipole correction. Its k-mesh is 2×2 shifted for structures and 3×3 for energies, which are extrapolated from a Gaussian smearing of 0.2 eV. Each energy had a search for lower electronic states. rev-vdW-DF2's also tested for a magnet, and the other methods have spin only where it found one. Free molecules and solids were relaxed in rev-vdW-DF2 too, in cells and meshes of their own, and each method has one cutoff for them and the slab. Atoms count as bonded within 1.22 times the sum of their covalent radii plus 0.1 Å, and hollows of different stacking aren't told apart. Wavenumbers are with the slab held still, so by the reduced mass the stretch of a bond to one of its atoms is too low, by up to about half where that atom is much the lighter.", "search": "The learned potential PET-MAD relaxed 112 starts, which were made by bringing the free molecule down onto the face, and as that could put its centre on the slab, 72 more that were docked. It then tried 96 changes to the lowest. Another learned potential relaxed 144 more starts. DFT relaxed 5 of the proposed structures.", "known_errors": ["Against 9 binding energies of H, O and small molecules on Ru, Rh and Ir, derived from measurements, the mean absolute error was 0.33 eV (29% of the mean size) in rev-vdW-DF2, 0.49 (43%) in r²SCAN+rVV10, 0.33 (29%) in optB88-vdW and 0.29 (25%) in RPBE. In rev-vdW-DF2, all of them were too strong. RPBE's error is mostly that of NH₃ and two alkanes, which it binds too weakly or not at all. In rev-vdW-DF2, 7 differences between them of over 0.2 eV (0.61 on average) were 25% off, and 100% had the right sign. So rev-vdW-DF2 missed our pass mark (0.2 eV and 25%, with differences under 50% off and 85% right in sign). Trends between faces are barely tested. No measured case had a halogen, a precursor or a large ligand, or was on Mo or a compound.", "In all 26 whole reactions that were checked against tabulated enthalpies (of metal halides, carbonyls and RuO₄), all four methods put the way from the gaseous precursor to the film too far uphill, by a mean 1.6 to 1.9 eV a molecule (47% to 57% of the mean size). Their spread doesn't show this error, and how it's shared among the steps is unknown.", "A random 75 early fragments were searched again, about three times as hard and from another seed. In rev-vdW-DF2 that found a state over 0.1 eV lower (3% of a mean formation energy) in 6 of them, by at most 0.8 eV. The larger ones among them had had about 50 to 65 starts on PET-MAD, where later ones have 112."], "first_starts_that_became_something_else_on_PET-MAD": {"MoCl4* + Cl*": 6}, "adsorption_energy_eV": {"reaction": "MoCl5(g) → MoCl5*", "unpaired_electrons_in_the_gas": 1, "rev-vdW-DF2": -3.49, "r²SCAN+rVV10": -3.75, "optB88-vdW": -3.44, "RPBE": -1.91, "range": "1.84 eV, 58% of their mean size (0.31 eV without RPBE)", "signs": "agree"}, "formation_energy_eV": {"reaction": "Mo(solid) + 5 HCl(g) → MoCl5* + 2.5 H2(g)", "rev-vdW-DF2": -4.16, "r²SCAN+rVV10": -4.52, "optB88-vdW": -4.47, "RPBE": -2.4, "range": "2.12 eV, 55% of their mean size (0.36 eV without RPBE)", "signs": "agree"}, "desorption": {"about": "Whole, by detailed balance with an ideal gas, assuming that every collision sticks with no barrier, on 15 sites a nm². It may react sooner. The adsorbate's atoms vibrate harmonically on a rigid slab, with imaginary modes and those under 50 cm⁻¹ raised to that, which understates the entropy of what is loosely bound.", "°C": [200, 300, 400], "rev-vdW-DF2_zero_point_change_on_adsorbing_eV": 0.02, "free_energy_of_adsorption_at_10_Pa_eV": {"rev-vdW-DF2": [-2.03, -1.74, -1.45], "r²SCAN+rVV10": [-2.29, -2.0, -1.71], "optB88-vdW": [-1.98, -1.69, -1.41], "RPBE": [-0.45, -0.16, 0.13]}, "log10_rate_constant_per_s": {"rev-vdW-DF2": [-18.0, -11.7, -7.3], "r²SCAN+rVV10": [-20.7, -13.9, -9.2], "optB88-vdW": [-17.4, -11.2, -6.9], "RPBE": [-1.1, 2.3, 4.6], "range": [19.6, 16.2, 13.8], "range_without_RPBE": [3.3, 2.7, 2.3]}}, "in_rev-vdW-DF2": {"bonded": "Mo to 2 Mo and 2 Si; Cl to 1 Si (×4)", "bonds_to_the_slab_Å": {"Mo1–Si(s)": [2.48, 3.05], "Mo1–Mo(s)": [3.41, 3.42], "Cl2–Si(s)": [2.22], "Cl3–Si(s)": [2.17], "Cl5–Si(s)": [2.21], "Cl6–Si(s)": [2.17]}, "own_bonds_Å": {"Mo1–Cl2": 2.73, "Mo1–Cl3": 2.61, "Mo1–Cl4": 2.38, "Mo1–Cl5": 2.73, "Mo1–Cl6": 2.6}, "bader_charge_e": -2.03, "bader_charges_e": {"Mo1": 1.05, "Cl2": -0.64, "Cl3": -0.67, "Cl4": -0.47, "Cl5": -0.64, "Cl6": -0.67}, "work_function_eV": {"clean": 4.58, "with_it": 5.26}, "d_band_centre_of_the_bonded_atoms_when_clean_eV": -0.28, "largest_move_of_a_slab_atom_Å": 0.46, "wavenumbers_cm-1": "69 70 82 100 107 115 118 128 142 154 159 197 204 271 279 291 295 314", "poses_and_their_eV_above_it_on_the_structures_mesh": [["Mo to 1 Mo and 2 Si; Cl to 1 Si (×4)", 0.0], ["Mo to 2 Mo and 2 Si; Cl to 1 Si (×4)", 0.0], ["Mo to 1 Mo and 1 Si; Cl to 1 Si (×4)", 0.06]], "structure_Å": "Mo1 0.00 0.00 1.36; Cl2 2.63 0.17 2.07; Cl3 -2.49 0.21 2.09; Cl4 0.08 0.07 3.74; Cl5 0.19 2.63 2.08; Cl6 0.19 -2.49 2.09; Si(s) -0.53 -0.51 -1.60; Mo(s) 1.88 -1.28 -1.18; Mo(s) -1.28 1.90 -1.18; Si(s) 1.13 1.13 -0.54; Si(s) 3.60 0.28 0.07; Si(s) -3.05 0.54 0.02; Si(s) 0.36 3.53 0.06; Si(s) 0.54 -3.05 0.02"}, "doubts": ["Some of these results are doubtful; see the notes after them."], "notes_on_the_results": {"doubts": ["In DFT 2 of its 5 starts didn't stay whole, and the lowest of those became MoCl* + 4 Cl*, so this minimum may be a high and short-lived one, whose energy is no guide to how strongly the face binds it."]}, "run_times": ["a search for a fragment's poses with the learned potential PET-MAD (90 atoms): 1,091 s on 16 vCPUs (AMD EPYC).", "relaxations with a learned potential, and not DFT (90 atoms): 30 s on one shared H100.", "rev-vdW-DF2 relaxation of a slab, 6 runs (84 to 90 atoms): 23 to 437 s each on 16 vCPUs (AMD EPYC).", "rev-vdW-DF2 single point on a slab, with a search for lower electronic states, 4 runs (84 to 90 atoms): 16 to 248 s each on 16 vCPUs (AMD EPYC).", "r²SCAN+rVV10 single point on a slab, with a search for lower electronic states, 2 runs (84 to 90 atoms): 92 to 138 s each on 16 vCPUs (AMD EPYC).", "optB88-vdW single point on a slab, with a search for lower electronic states, 2 runs (84 to 90 atoms): 29 to 91 s each on 16 vCPUs (AMD EPYC, Intel Xeon).", "RPBE single point on a slab, with a search for lower electronic states, 2 runs (84 to 90 atoms): 34 to 41 s each on 16 vCPUs (AMD EPYC).", "rev-vdW-DF2 force constants of an adsorbate by finite differences in the DFT code (90 atoms): 649 s on 16 vCPUs (AMD EPYC)."]}